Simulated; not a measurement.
{"series": "cyclo[CH(Si)CHCHCHCH]* → (Cp)* + Si* (Cp is cyclopentadienyl, C5H5), on the clean faces of conductors", "what_changes": "the face", "about": "These values are gathered from the members' own records, and the series may have further members that aren't given here. A pair of members is compared in the methods that have both. The methods disagree on it if two put it in opposite orders, each by more than any stated margin, and it's otherwise too close to tell if one is within that margin. Signs are counted likewise. A percentage is null where the mean size is within the margin. Agreement between methods doesn't show that they're right.", "quantities": [{"quantity": "the reaction's energy, in eV", "methods_and_checks": ["Plane-wave PAW DFT. rev-vdW-DF2 made the structures and vibrations, from starts that learned potentials proposed, and r²SCAN+rVV10, optB88-vdW and RPBE are single points on those structures. optB88-vdW is close kin to rev-vdW-DF2, so their agreement shows little, and RPBE has no dispersion, so it binds large fragments too weakly. A star marks what is adsorbed. Each fragment is alone in its cell on a clean face, where a film that grows is crowded and rough. Energies are electronic, with no zero-point energy unless they say so. Against 9 binding energies of H, O and small molecules on Ru, Rh and Ir, derived from measurements, the mean absolute error was 0.33 eV (29% of the mean size) in rev-vdW-DF2, 0.49 (43%) in r²SCAN+rVV10, 0.33 (29%) in optB88-vdW and 0.29 (25%) in RPBE. In rev-vdW-DF2, all of them were too strong. RPBE's error is mostly that of NH₃ and two alkanes, which it binds too weakly or not at all. In rev-vdW-DF2, 7 differences between them of over 0.2 eV (0.61 on average) were 25% off, and 100% had the right sign. So rev-vdW-DF2 missed our pass mark (0.2 eV and 25%, with differences under 50% off and 85% right in sign). Trends between faces are barely tested. No measured case had a halogen, a precursor or a large ligand, or was on Mo or a compound."], "members": [{"member": "C49-TiSi₂(021)", "rev-vdW-DF2": 0.12, "r²SCAN+rVV10": 0.07, "optB88-vdW": 0.06, "RPBE": 0.39}, {"member": "C54-TiSi₂(111)", "note": "(Cp)* moves an atom of the slab by 1.39 Å, so it doesn't simply lie on the face as that was cut. Si* moves an atom of the slab by 0.77 Å, so it doesn't simply lie on the face as that was cut.", "rev-vdW-DF2": -0.16, "r²SCAN+rVV10": -0.22, "optB88-vdW": -0.32, "RPBE": -0.31}, {"member": "C54-TiSi₂(131)", "rev-vdW-DF2": -1.1, "optB88-vdW": -1.08, "RPBE": -0.96}, {"member": "CoSi(100)", "rev-vdW-DF2": 0.05, "r²SCAN+rVV10": 0.06, "optB88-vdW": -0.04, "RPBE": -0.14}, {"member": "CoSi₂(110)", "rev-vdW-DF2": -0.09, "r²SCAN+rVV10": -0.11, "optB88-vdW": -0.14, "RPBE": 0.32}, {"member": "CoSi₂(111)", "rev-vdW-DF2": 0.22, "r²SCAN+rVV10": 0.21, "optB88-vdW": 0.31, "RPBE": 0.63}, {"member": "CsCl-type RuSi(110)", "rev-vdW-DF2": 0.34, "r²SCAN+rVV10": 0.42, "optB88-vdW": 0.29, "RPBE": 0.32}, {"member": "HfSi(210)", "rev-vdW-DF2": -0.89, "r²SCAN+rVV10": -0.92, "optB88-vdW": -0.91, "RPBE": -0.85}, {"member": "IrSi(011)", "rev-vdW-DF2": 0.07, "r²SCAN+rVV10": -0.02, "optB88-vdW": 0.13, "RPBE": 0.03}, {"member": "MnP-type RhSi(011)", "rev-vdW-DF2": -0.04, "r²SCAN+rVV10": -0.02, "optB88-vdW": -0.09, "RPBE": -0.18}, {"member": "Mo₃Si(110)", "rev-vdW-DF2": -0.42, "r²SCAN+rVV10": -0.38, "optB88-vdW": -0.33, "RPBE": -0.07}, {"member": "Mo₅Si₃(110)", "rev-vdW-DF2": 0.48, "r²SCAN+rVV10": 0.52, "optB88-vdW": 0.53, "RPBE": 0.56}, {"member": "NbSi₂(10-12)", "rev-vdW-DF2": 0.25, "r²SCAN+rVV10": 0.17, "optB88-vdW": 0.15, "RPBE": 0.12}, {"member": "NiSi(010)", "rev-vdW-DF2": -0.33, "r²SCAN+rVV10": -0.38, "optB88-vdW": -0.29, "RPBE": -0.43}, {"member": "NiSi(111)", "rev-vdW-DF2": -0.59, "r²SCAN+rVV10": -0.7, "optB88-vdW": -0.51, "RPBE": -0.54}, {"member": "NiSi₂(111)", "rev-vdW-DF2": -0.17, "r²SCAN+rVV10": -0.05, "optB88-vdW": -0.24, "RPBE": -0.32}, {"member": "PtSi(011)", "rev-vdW-DF2": 0.3, "r²SCAN+rVV10": 0.17, "optB88-vdW": 0.31, "RPBE": 0.25}, {"member": "ScSi(010)", "rev-vdW-DF2": -1.38, "r²SCAN+rVV10": -1.51, "optB88-vdW": -1.4, "RPBE": -1.54}, {"member": "TaSi₂(10-12)", "rev-vdW-DF2": 0.34, "r²SCAN+rVV10": 0.28, "optB88-vdW": 0.25, "RPBE": 0.22}, {"member": "TiSi(210)", "rev-vdW-DF2": -0.67, "r²SCAN+rVV10": -0.63, "optB88-vdW": -0.69, "RPBE": -0.58}, {"member": "Ti₅Si₃(0001)", "note": "cyclo[CH(Si)CHCHCHCH]* has no spin in r²SCAN+rVV10, which would make the slab a stronger magnet. Its energy includes rev-vdW-DF2's change with spin less the clean slab's, of -0.02 eV. cyclo[CH(Si)CHCHCHCH]* had the program's warning on its electronic state: unconfirmed state. (Cp)* has no spin in r²SCAN+rVV10, which would make the slab a stronger magnet. Its energy includes rev-vdW-DF2's change with spin less the clean slab's, of -0.02 eV. (Cp)* had the program's warning on its electronic state: unconfirmed state. Si* has no spin in r²SCAN+rVV10, which would make the slab a stronger magnet. Its energy includes rev-vdW-DF2's change with spin less the clean slab's, of -0.01 eV. Si* had the program's warning on its electronic state: unconfirmed state.", "rev-vdW-DF2": -1.2, "r²SCAN+rVV10": -1.19, "optB88-vdW": -1.22, "RPBE": -1.15}, {"member": "ZrSi₂(021)", "rev-vdW-DF2": -0.18, "r²SCAN+rVV10": -0.22, "optB88-vdW": -0.22, "RPBE": 0.11}, {"member": "hexagonal MoSi₂(10-11)", "rev-vdW-DF2": 0.65, "r²SCAN+rVV10": 0.67, "optB88-vdW": 0.61, "RPBE": 0.52}, {"member": "tetragonal MoSi₂(110)", "rev-vdW-DF2": -0.37, "r²SCAN+rVV10": -0.37, "optB88-vdW": -0.29, "RPBE": -0.03}, {"member": "tetragonal MoSi₂(112)", "note": "(Cp)* moves an atom of the slab by 1.29 Å, so it doesn't simply lie on the face as that was cut.", "rev-vdW-DF2": -0.04, "r²SCAN+rVV10": -0.03, "optB88-vdW": -0.11, "RPBE": -0.05}, {"member": "δ-Ni₂Si(100)", "note": "Si* moves an atom of the slab by 0.76 Å, so it doesn't simply lie on the face as that was cut.", "rev-vdW-DF2": 0.32, "r²SCAN+rVV10": 0.57, "optB88-vdW": 0.26, "RPBE": 0.25}]}, {"quantity": "the barrier, as the rise from the reactants to the highest of them, the top and the products, in eV", "methods_and_checks": ["Plane-wave PAW DFT. rev-vdW-DF2 made the structures and vibrations, from starts that learned potentials proposed, and r²SCAN+rVV10, optB88-vdW and RPBE are single points on those structures. optB88-vdW is close kin to rev-vdW-DF2, so their agreement shows little, and RPBE has no dispersion, so it binds large fragments too weakly. A star marks what is adsorbed. Each fragment is alone in its cell on a clean face, where a film that grows is crowded and rough. Energies are electronic, with no zero-point energy unless they say so. Against 15 barriers of small molecules on Ru, Rh, Ir and NiAl, derived from measurements (three are those of functionals that match molecular beams, one of them RPBE), the mean absolute error was 0.41 eV (46% of the mean size) in rev-vdW-DF2, 0.50 (55%) in r²SCAN+rVV10, 0.35 (39%) in optB88-vdW and 0.16 (18%) in RPBE. On average rev-vdW-DF2 put the 7 from the gas 0.56 eV (77%) too low, the 5 splittings on the surface 0.29 eV (31%) too low and the 3 recombinations 0.28 eV (22%) too high. In rev-vdW-DF2, 29 differences between them of over 0.2 eV (0.87 on average) were 58% off, and 86% had the right sign. So rev-vdW-DF2 missed our pass mark (0.2 eV and 25%, with differences under 50% off and 85% right in sign). RPBE met it. Trends between faces are barely tested. No measured case had a halogen, a precursor or a large ligand, or was on Mo or a silicide."], "members": [{"member": "C49-TiSi₂(021)", "rev-vdW-DF2": 0.66, "r²SCAN+rVV10": 0.63, "optB88-vdW": 0.63, "RPBE": 0.84}, {"member": "C54-TiSi₂(111)", "note": "(Cp)* moves an atom of the slab by 1.39 Å, so it doesn't simply lie on the face as that was cut. Si* moves an atom of the slab by 0.77 Å, so it doesn't simply lie on the face as that was cut. The top moves an atom of the slab by 0.8 Å, so it doesn't simply lie on the face as that was cut.", "rev-vdW-DF2": 0.3, "r²SCAN+rVV10": 0.29, "optB88-vdW": 0.23, "RPBE": 0.03}, {"member": "C54-TiSi₂(131)", "note": "The saddle's mode hardly changes the reacting Si–C distance, so it's mainly another motion, such as a turn, a slide or an approach to the slab.", "rev-vdW-DF2": 0.1, "r²SCAN+rVV10": 0.14, "optB88-vdW": 0.12, "RPBE": 0.2}, {"member": "CoSi(100)", "rev-vdW-DF2": 0.34, "r²SCAN+rVV10": 0.38, "optB88-vdW": 0.29, "RPBE": 0.21}, {"member": "CoSi₂(110)", "rev-vdW-DF2": 0.66, "r²SCAN+rVV10": 0.84, "optB88-vdW": 0.63, "RPBE": 0.91}, {"member": "CoSi₂(111)", "rev-vdW-DF2": 0.6, "r²SCAN+rVV10": 0.83, "optB88-vdW": 0.52, "RPBE": 0.93}, {"member": "CsCl-type RuSi(110)", "rev-vdW-DF2": 0.51, "r²SCAN+rVV10": 0.57, "optB88-vdW": 0.53, "RPBE": 0.51}, {"member": "HfSi(210)", "rev-vdW-DF2": 0.25, "r²SCAN+rVV10": 0.27, "optB88-vdW": 0.25, "RPBE": 0.19}, {"member": "IrSi(011)", "rev-vdW-DF2": 0.47, "r²SCAN+rVV10": 0.49, "optB88-vdW": 0.61, "RPBE": 0.64}, {"member": "MnP-type RhSi(011)", "rev-vdW-DF2": 0.35, "r²SCAN+rVV10": 0.43, "optB88-vdW": 0.4, "RPBE": 0.4}, {"member": "Mo₃Si(110)", "rev-vdW-DF2": 0.22, "r²SCAN+rVV10": 0.25, "optB88-vdW": 0.32, "RPBE": 0.44}, {"member": "Mo₅Si₃(110)", "rev-vdW-DF2": 0.9, "r²SCAN+rVV10": 0.93, "optB88-vdW": 0.96, "RPBE": 0.85}, {"member": "NbSi₂(10-12)", "r²SCAN+rVV10": 1.13, "optB88-vdW": 1.02, "RPBE": 1.11}, {"member": "NiSi(010)", "rev-vdW-DF2": 0.47, "r²SCAN+rVV10": 0.6, "optB88-vdW": 0.46, "RPBE": 0.39}, {"member": "NiSi(111)", "rev-vdW-DF2": 0.37, "r²SCAN+rVV10": 0.44, "optB88-vdW": 0.39, "RPBE": 0.25}, {"member": "NiSi₂(111)", "rev-vdW-DF2": 0.83, "r²SCAN+rVV10": 1.05, "optB88-vdW": 0.81, "RPBE": 0.7}, {"member": "PtSi(011)", "rev-vdW-DF2": 0.72, "r²SCAN+rVV10": 0.81, "optB88-vdW": 0.65, "RPBE": 0.67}, {"member": "ScSi(010)", "note": "On a rigid slab the saddle has no imaginary mode, so its lowest one is left out of the rates.", "rev-vdW-DF2": 0.19, "r²SCAN+rVV10": 0.25, "optB88-vdW": 0.22, "RPBE": 0.28}, {"member": "TaSi₂(10-12)", "r²SCAN+rVV10": 1.15, "optB88-vdW": 0.96, "RPBE": 0.9}, {"member": "TiSi(210)", "note": "The saddle's mode hardly changes the reacting Si–C distance, so it's mainly another motion, such as a turn, a slide or an approach to the slab. On a rigid slab the saddle has no imaginary mode, so its lowest one is left out of the rates.", "rev-vdW-DF2": 0.52, "r²SCAN+rVV10": 0.58, "optB88-vdW": 0.5, "RPBE": 0.5}, {"member": "Ti₅Si₃(0001)", "note": "cyclo[CH(Si)CHCHCHCH]* has no spin in r²SCAN+rVV10, which would make the slab a stronger magnet. Its energy includes rev-vdW-DF2's change with spin less the clean slab's, of -0.02 eV. cyclo[CH(Si)CHCHCHCH]* had the program's warning on its electronic state: unconfirmed state. (Cp)* has no spin in r²SCAN+rVV10, which would make the slab a stronger magnet. Its energy includes rev-vdW-DF2's change with spin less the clean slab's, of -0.02 eV. (Cp)* had the program's warning on its electronic state: unconfirmed state. Si* has no spin in r²SCAN+rVV10, which would make the slab a stronger magnet. Its energy includes rev-vdW-DF2's change with spin less the clean slab's, of -0.01 eV. Si* had the program's warning on its electronic state: unconfirmed state. The top has no spin in r²SCAN+rVV10, which would make the slab a stronger magnet. Its energy includes rev-vdW-DF2's change with spin less the clean slab's, of -0.02 eV. The top had the program's warning on its electronic state: unconfirmed state.", "rev-vdW-DF2": 0.05, "r²SCAN+rVV10": 0.08, "optB88-vdW": 0.05, "RPBE": 0.03}, {"member": "ZrSi₂(021)", "note": "On a rigid slab the saddle has no imaginary mode, so its lowest one is left out of the rates.", "rev-vdW-DF2": 0.29, "r²SCAN+rVV10": 0.34, "optB88-vdW": 0.33, "RPBE": 0.49}, {"member": "hexagonal MoSi₂(10-11)", "r²SCAN+rVV10": 1.34, "optB88-vdW": 1.2, "RPBE": 1.02}, {"member": "tetragonal MoSi₂(110)", "rev-vdW-DF2": 0.33, "r²SCAN+rVV10": 0.47, "optB88-vdW": 0.32, "RPBE": 0.42}, {"member": "tetragonal MoSi₂(112)", "note": "(Cp)* moves an atom of the slab by 1.29 Å, so it doesn't simply lie on the face as that was cut.", "rev-vdW-DF2": 0.45, "r²SCAN+rVV10": 0.49, "optB88-vdW": 0.39, "RPBE": 0.27}, {"member": "δ-Ni₂Si(100)", "note": "Si* moves an atom of the slab by 0.76 Å, so it doesn't simply lie on the face as that was cut.", "rev-vdW-DF2": 0.67, "r²SCAN+rVV10": 0.78, "optB88-vdW": 0.63, "RPBE": 0.62}]}]}